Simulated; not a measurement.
{"formula": "Ca3(PO4)2", "space_group": "R-3m", "property": "quasiparticle band gap", "method": {"name": "G₀W₀ from r²SCAN, without phonons or spin–orbit coupling", "program": "dft", "known_error": "In our tests on 11 crystals to which it gave over 7 eV, G₀W₀ from r²SCAN missed the measured band gap by 0.45 eV on average and by up to 0.9, and was too wide in all five oxides and too narrow in three of four fluorides."}, "notes": ["The quasiparticles' weights and the gaps between the same states are interpolated between the mesh's points, where other states can leak into them, and so are only rough.", "Excitons absorb light below this gap: by some tens of meV in a covalent semiconductor, by up to several tenths of an eV in an oxide, and by 1 to 4 eV where molecular ions or separate groups, such as NO₂⁻ or VO₄³⁻, hold them.", "The DFT code gives the quasiparticle levels, and our own scripts extrapolate them in plane waves and k-points and interpolate them onto a denser mesh of k-points.", "Coordinates of k are in the reciprocal axes of the conventional cell.", "The remaining notes are on the crystal's structure and ground state.", "The measured crystal that matches it was made under high pressure, and may be only metastable at normal pressure.", "A real form can lie above another if it is made at high pressure or temperature. DFT can also misrank two forms, as r²SCAN puts rutile above anatase, and hcp Co above bcc."], "caution": "Some of these results are doubtful; see the notes after them.", "structure": {"cell": {"a": 5.245, "c": 18.638}, "sites": [["Ca", "3a", 0, 0, 0], ["Ca", "6c", 0, 0, 0.2032], ["P", "6c", 0, 0, 0.4051], ["O", "6c", 0, 0, 0.3233], ["O", "18h", 0.1602, 0.8398, 0.567]], "relaxed_in": "r²SCAN", "starting_structure": "a measured one from the Crystallography Open Database"}, "values": {"band_gap_eV": 8.91, "gap_type": "indirect, but nearly direct", "valence_top_at": "zone-boundary point k = (0, 0, 1.5)", "conduction_bottom_at": "Γ", "least_direct_gap_eV": 8.94, "least_direct_gap_at": "Γ", "numerical_error_eV": 0.09, "quasiparticle_weight_at_valence_top": 0.81, "quasiparticle_weight_at_conduction_bottom": 0.86, "gap_between_the_same_states_in_r²SCAN_eV": 6.41, "gap_between_the_same_states_with_bare_exchange_eV": 16.6}, "ground_state": {"method": "r²SCAN", "program": "dft", "energy_above_hull_meV_per_atom": 15, "band_gap_eV": 6.3, "magnetic_order": "none"}, "notes_on_the_results": {"notes": ["Other k-points, in another valley or along a flat band, lie so near an edge in energy that whether the gap is direct is too close to tell. Taken at face value, the valence band is 0.03 eV lower at Γ than at the zone-boundary point k = (0, 0, 1.5).", "In r²SCAN the conduction-band bottom lies elsewhere, at the zone-boundary point k = (0, 0, 1.5). G₀W₀ puts the band there 0.63 eV above its own bottom.", "On 36 k-points, with the screening and the empty bands cut off at 100 eV, G₀W₀'s gap is an unconverged 8.39 eV. Extrapolating the mesh, from 16 and 36 points, changes that by 0.00 eV. Extrapolating the basis, by runs with harder PAW files and cutoffs of up to 260 eV on a coarser mesh, and by a remainder that is fitted to higher cutoffs in small cells, changes it by +0.53 eV. An edge lies between the mesh's points, where the correction is interpolated. The numerical error is about ±0.09 eV, mostly from the basis.", "Leaving out phonons usually makes so wide a gap wider than the real one, but G₀W₀ itself can fall short here, and the two errors then partly cancel: against measured gaps with the phonons' narrowing removed, G₀W₀ from r²SCAN was 0.3 eV too narrow in MgO and 0.9 in LiF.", "The remaining notes are on the crystal's structure and ground state.", "The crystal lies 15 meV per atom above another structure of this formula, one from the Materials Project in space group R3."]}, "run_times": {"this_property": ["G₀W₀@r²SCAN quasiparticle energies with their ground state, 6 runs (13 atoms): from 8 s (4 k-points, 380 bands, 100 eV screening cutoff) to 31 s (4 k-points, 1,453 bands, 260 eV screening cutoff) on 4 vCPUs (AMD EPYC), summing to 90 s.", "r²SCAN single point with band energies (13 atoms, 108 k-points, bands at 5 k-points): 7 s on 4 vCPUs (Intel Xeon Platinum 8488C).", "Together these used 6.5 vCPU-minutes."]}}